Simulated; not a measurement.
{"series": "Guests on Ge's site in GeSe (Pnma)", "what_changes": "the guest", "about": "These values are gathered from the members' own records, and the series may have further members that aren't given here. A pair of members is compared in the methods that have both. The methods disagree on it if two put it in opposite orders, each by more than any stated margin, and it's otherwise too close to tell if one is within that margin. Signs are counted likewise. A percentage is null where the mean size is within the margin. Agreement between methods doesn't show that they're right.", "quantities": [{"quantity": "the donor level, at which it stops being positive, in eV below the conduction-band bottom", "methods_and_checks": ["Each member is one guest atom in a supercell at one k-point, corrected for the cell's size, and usually by a larger cell in r²SCAN, which in narrow gaps has four. With VASP its structures were searched for in PBEsol and relaxed in r²SCAN, with rVV10 where that is named. The hybrids HSE06 and DD-RSH-CAM, in our DFT code, start mainly from those and from each other's, and r²SCAN's levels are set against HSE06's band edges, so the three aren't independent. Spin–orbit coupling is left out. Where an element has several sites, members may be on different ones. A value that isn't settled is left out, and the members' own records have further doubts. On 104 measured levels r²SCAN was 14% of the gap off on average, which passed our mark. It missed on 3d metals on a site and in Ge. On 105 measured levels HSE06 was 13% of the gap off on average, which passed our mark. It missed on 3d metals on a site, on interstitials and in Ge. On 98 measured levels DD-RSH-CAM was 16% of the gap off on average, which passed our mark. It missed on 3d metals on a site, on interstitials, in Ge, on single acceptors, on interstitial hydrogen and on 3d metals. The tests of the method as it's run here weren't blind: the calculation, and our rules for which values count, were refined after results on those cases had been seen, though nothing was fitted to them. In earlier blind tests against measurement, all three passed our mark on hydrogen and missed it on single donors, and r²SCAN passed it on 3d metals and missed it on single acceptors. A level in the gap is never negative, so the tally of signs says nothing here."], "members": [{"member": "Li", "note": "None was found in each method."}, {"member": "Be", "note": "None was found in each method."}, {"member": "B", "note": "It is (+1/−1) in each method.", "r²SCAN+rVV10": 0.43, "HSE06": 0.4, "DD-RSH-CAM": 0.34}, {"member": "C", "r²SCAN+rVV10": 0.81, "HSE06": 0.83, "DD-RSH-CAM": 0.75}, {"member": "Na", "note": "None was found in each method."}, {"member": "Mg", "note": "None was found in HSE06 and DD-RSH-CAM. None is counted, though there may be one, in r²SCAN+rVV10."}, {"member": "Al", "r²SCAN+rVV10": 0.86, "HSE06": 0.75, "DD-RSH-CAM": 0.69}, {"member": "Si", "note": "None was found in each method."}, {"member": "P", "note": "It is (+1/−1) in each method.", "r²SCAN+rVV10": 0.47, "HSE06": 0.44, "DD-RSH-CAM": 0.39}, {"member": "Ca", "note": "None was found in each method."}, {"member": "Sc", "note": "It is (+1/−1) in r²SCAN+rVV10.", "r²SCAN+rVV10": 0.13, "HSE06": 0.13, "DD-RSH-CAM": 0.07}, {"member": "Ti", "r²SCAN+rVV10": 0.73, "HSE06": 0.77, "DD-RSH-CAM": 0.79}, {"member": "V", "note": "None was found in HSE06 and DD-RSH-CAM. None is counted, though there may be one, in r²SCAN+rVV10."}, {"member": "Ni", "note": "None was found in each method."}, {"member": "Cu", "note": "None was found in each method."}, {"member": "Zn", "note": "None was found in each method."}, {"member": "Ga", "r²SCAN+rVV10": 1.05, "HSE06": 0.9, "DD-RSH-CAM": 0.88}, {"member": "As", "note": "It is (+1/−1) in each method.", "r²SCAN+rVV10": 0.42, "HSE06": 0.39, "DD-RSH-CAM": 0.34}, {"member": "Sr", "note": "None was found in each method."}, {"member": "Y", "note": "A hydrogen-like model gives it in each method.", "r²SCAN+rVV10": 0.01, "HSE06": 0.01, "DD-RSH-CAM": 0.01}, {"member": "Zr", "note": "A spread carrier makes it less sure in HSE06 and DD-RSH-CAM. It isn't settled in r²SCAN+rVV10.", "HSE06": 0.09, "DD-RSH-CAM": 0.1}, {"member": "Nb", "r²SCAN+rVV10": 0.91, "HSE06": 0.89, "DD-RSH-CAM": 0.85}, {"member": "Ru", "note": "None is counted, though there may be one, in each method."}, {"member": "Pd", "note": "None is counted, though there may be one, in each method."}, {"member": "Ag", "note": "None is counted, though there may be one, in each method."}, {"member": "Cd", "note": "None was found in each method."}, {"member": "In", "note": "A spread carrier makes it less sure in HSE06 and DD-RSH-CAM. None is counted, though there may be one, in r²SCAN+rVV10.", "HSE06": 1.04, "DD-RSH-CAM": 0.97}, {"member": "Sn", "note": "None was found in each method."}, {"member": "Sb", "note": "It is (+1/−1) in each method.", "r²SCAN+rVV10": 0.25, "HSE06": 0.24, "DD-RSH-CAM": 0.2}, {"member": "Ba", "note": "None was found in each method."}, {"member": "La", "note": "A hydrogen-like model gives it in each method.", "r²SCAN+rVV10": 0.01, "HSE06": 0.01, "DD-RSH-CAM": 0.01}, {"member": "Gd", "note": "A hydrogen-like model gives it in each method. Its 4f electrons are held in the core.", "r²SCAN+rVV10": 0.01, "HSE06": 0.01, "DD-RSH-CAM": 0.01}, {"member": "Er", "note": "A hydrogen-like model gives it in each method. Its 4f electrons are held in the core.", "r²SCAN+rVV10": 0.01, "HSE06": 0.01, "DD-RSH-CAM": 0.01}, {"member": "Hf", "note": "A spread carrier makes it less sure in HSE06 and DD-RSH-CAM. It isn't settled in r²SCAN+rVV10.", "HSE06": 0.18, "DD-RSH-CAM": 0.19}, {"member": "Ta", "r²SCAN+rVV10": 0.8, "HSE06": 0.74, "DD-RSH-CAM": 0.7}, {"member": "Pt", "note": "None is counted, though there may be one, in each method. It was also given starting structures that our other runs suggested, which other members may have lacked."}, {"member": "Au", "note": "None is counted, though there may be one, in each method."}, {"member": "Pb", "note": "None was found in each method."}, {"member": "Bi", "note": "It is (+1/−1) in each method.", "r²SCAN+rVV10": 0.19, "HSE06": 0.18, "DD-RSH-CAM": 0.14}], "agreement": {"margin": 0.05, "all methods": {"on_each_member's_sign": {"agree": 15, "disagree": 0, "too_close_to_tell": 4}, "on_each_pair's_order": {"agree": 148, "disagree": 2, "too_close_to_tell": 21}}, "DD-RSH-CAM against HSE06": {"on_each_member's_sign": {"agree": 15, "disagree": 0, "too_close_to_tell": 4}, "on_each_pair's_order": {"agree": 150, "disagree": 0, "too_close_to_tell": 21}, "mean_difference": -0.03, "mean_absolute_difference_as_percent_of_the_mean_size": 8.1, "mean_absolute_difference_in_changes_between_members_as_percent_of_their_mean_size": 8.6}, "r²SCAN+rVV10 against HSE06": {"on_each_member's_sign": {"agree": 12, "disagree": 0, "too_close_to_tell": 4}, "on_each_pair's_order": {"agree": 103, "disagree": 0, "too_close_to_tell": 17}, "mean_difference": 0.0244, "mean_absolute_difference_as_percent_of_the_mean_size": 7.6, "mean_absolute_difference_in_changes_between_members_as_percent_of_their_mean_size": 12.2}}}, {"quantity": "the acceptor level, at which it turns negative, in eV above the valence-band top", "methods_and_checks": ["Each member is one guest atom in a supercell at one k-point, corrected for the cell's size, and usually by a larger cell in r²SCAN, which in narrow gaps has four. With VASP its structures were searched for in PBEsol and relaxed in r²SCAN, with rVV10 where that is named. The hybrids HSE06 and DD-RSH-CAM, in our DFT code, start mainly from those and from each other's, and r²SCAN's levels are set against HSE06's band edges, so the three aren't independent. Spin–orbit coupling is left out. Where an element has several sites, members may be on different ones. A value that isn't settled is left out, and the members' own records have further doubts. On 104 measured levels r²SCAN was 14% of the gap off on average, which passed our mark. It missed on 3d metals on a site and in Ge. On 105 measured levels HSE06 was 13% of the gap off on average, which passed our mark. It missed on 3d metals on a site, on interstitials and in Ge. On 98 measured levels DD-RSH-CAM was 16% of the gap off on average, which passed our mark. It missed on 3d metals on a site, on interstitials, in Ge, on single acceptors, on interstitial hydrogen and on 3d metals. The tests of the method as it's run here weren't blind: the calculation, and our rules for which values count, were refined after results on those cases had been seen, though nothing was fitted to them. In earlier blind tests against measurement, all three passed our mark on hydrogen and missed it on single donors, and r²SCAN passed it on 3d metals and missed it on single acceptors. A level in the gap is never negative, so the tally of signs says nothing here."], "members": [{"member": "Li", "note": "A hydrogen-like model gives it in each method.", "r²SCAN+rVV10": 0.04, "HSE06": 0.04, "DD-RSH-CAM": 0.04}, {"member": "Be", "note": "None was found in each method."}, {"member": "B", "note": "It is (+1/−1) in each method.", "r²SCAN+rVV10": 0.93, "HSE06": 0.97, "DD-RSH-CAM": 0.96}, {"member": "Na", "note": "A hydrogen-like model gives it in each method.", "r²SCAN+rVV10": 0.04, "HSE06": 0.04, "DD-RSH-CAM": 0.04}, {"member": "Mg", "note": "It is (0/−2) in r²SCAN+rVV10. None was found in HSE06 and DD-RSH-CAM.", "r²SCAN+rVV10": 1.34}, {"member": "Al", "r²SCAN+rVV10": 0.75, "HSE06": 0.75, "DD-RSH-CAM": 0.73}, {"member": "Si", "note": "None was found in each method."}, {"member": "P", "note": "It is (+1/−1) in each method.", "r²SCAN+rVV10": 0.88, "HSE06": 0.92, "DD-RSH-CAM": 0.91}, {"member": "Ca", "note": "None was found in each method."}, {"member": "Sc", "note": "It is (+1/−1) in r²SCAN+rVV10.", "r²SCAN+rVV10": 1.23, "HSE06": 1.3, "DD-RSH-CAM": 1.29}, {"member": "Ti", "note": "It is (0/−2) in HSE06. None is counted, though there may be one, in DD-RSH-CAM.", "r²SCAN+rVV10": 1.17, "HSE06": 1.35}, {"member": "V", "note": "None was found in HSE06 and DD-RSH-CAM.", "r²SCAN+rVV10": 1.34}, {"member": "Ni", "note": "None was found in DD-RSH-CAM.", "r²SCAN+rVV10": 0.67, "HSE06": 0.64}, {"member": "Cu", "note": "A hydrogen-like model gives it in r²SCAN+rVV10. A spread carrier makes it less sure in HSE06 and DD-RSH-CAM.", "r²SCAN+rVV10": 0.04, "HSE06": 0.09, "DD-RSH-CAM": 0.09}, {"member": "Zn", "note": "It is (0/−2) in each method.", "r²SCAN+rVV10": 1.16, "HSE06": 1.26, "DD-RSH-CAM": 1.23}, {"member": "Ga", "r²SCAN+rVV10": 0.45, "HSE06": 0.49, "DD-RSH-CAM": 0.49}, {"member": "As", "note": "It is (+1/−1) in each method.", "r²SCAN+rVV10": 0.94, "HSE06": 0.97, "DD-RSH-CAM": 0.97}, {"member": "Sr", "note": "None was found in each method."}, {"member": "Y", "note": "None is counted, though there may be one, in each method."}, {"member": "Zr", "note": "None is counted, though there may be one, in each method."}, {"member": "Nb", "r²SCAN+rVV10": 1.12, "HSE06": 1.23, "DD-RSH-CAM": 1.23}, {"member": "Ru", "r²SCAN+rVV10": 0.89, "HSE06": 1.03, "DD-RSH-CAM": 1.04}, {"member": "Pd", "r²SCAN+rVV10": 0.56, "HSE06": 0.61, "DD-RSH-CAM": 0.51}, {"member": "Ag", "note": "A hydrogen-like model gives it in r²SCAN+rVV10. A spread carrier makes it less sure in HSE06 and DD-RSH-CAM.", "r²SCAN+rVV10": 0.04, "HSE06": 0.13, "DD-RSH-CAM": 0.15}, {"member": "Cd", "r²SCAN+rVV10": 1.04, "HSE06": 1.16, "DD-RSH-CAM": 1.14}, {"member": "In", "note": "A spread carrier makes it less sure in HSE06 and DD-RSH-CAM.", "r²SCAN+rVV10": 0.33, "HSE06": 0.52, "DD-RSH-CAM": 0.51}, {"member": "Sn", "note": "None was found in each method."}, {"member": "Sb", "note": "It is (+1/−1) in each method.", "r²SCAN+rVV10": 1.1, "HSE06": 1.13, "DD-RSH-CAM": 1.11}, {"member": "Ba", "note": "None was found in each method."}, {"member": "La", "note": "None is counted, though there may be one, in each method."}, {"member": "Ce", "note": "None is counted, though there may be one, in each method."}, {"member": "Gd", "note": "None is counted, though there may be one, in each method. Its 4f electrons are held in the core."}, {"member": "Er", "note": "None is counted, though there may be one, in each method. Its 4f electrons are held in the core."}, {"member": "Hf", "note": "None is counted, though there may be one, in each method."}, {"member": "Ta", "r²SCAN+rVV10": 0.97, "HSE06": 1.07, "DD-RSH-CAM": 1.07}, {"member": "Pt", "note": "It is (0/−2) in r²SCAN+rVV10 and HSE06. It was also given starting structures that our other runs suggested, which other members may have lacked.", "r²SCAN+rVV10": 0.77, "HSE06": 0.87, "DD-RSH-CAM": 0.85}, {"member": "Au", "note": "It is probably shallower than is given in r²SCAN+rVV10. A spread carrier makes it less sure in HSE06 and DD-RSH-CAM.", "r²SCAN+rVV10": 0.06, "HSE06": 0.14, "DD-RSH-CAM": 0.15}, {"member": "Pb", "note": "None was found in each method."}, {"member": "Bi", "note": "It is (+1/−1) in each method.", "r²SCAN+rVV10": 1.16, "HSE06": 1.19, "DD-RSH-CAM": 1.16}], "agreement": {"margin": 0.05, "all methods": {"on_each_member's_sign": {"agree": 19, "disagree": 0, "too_close_to_tell": 4}, "on_each_pair's_order": {"agree": 215, "disagree": 0, "too_close_to_tell": 38}}, "HSE06 against r²SCAN+rVV10": {"on_each_member's_sign": {"agree": 19, "disagree": 0, "too_close_to_tell": 4}, "on_each_pair's_order": {"agree": 219, "disagree": 0, "too_close_to_tell": 34}, "mean_difference": 0.0678, "mean_absolute_difference_as_percent_of_the_mean_size": 9.9, "mean_absolute_difference_in_changes_between_members_as_percent_of_their_mean_size": 13.5}, "DD-RSH-CAM against r²SCAN+rVV10": {"on_each_member's_sign": {"agree": 17, "disagree": 0, "too_close_to_tell": 4}, "on_each_pair's_order": {"agree": 180, "disagree": 0, "too_close_to_tell": 30}, "mean_difference": 0.0557, "mean_absolute_difference_as_percent_of_the_mean_size": 9.0, "mean_absolute_difference_in_changes_between_members_as_percent_of_their_mean_size": 13.5}}}, {"quantity": "formation energy from the elements at 0 K, with the Fermi level in mid-gap, in eV", "methods_and_checks": ["The guest comes from its element at 0 K, and any atom that it replaces returns to its own, so no compound limits their chemical potentials. The Fermi level is in the middle of HSE06's gap, and each method has its own lowest charge there. The elements have r²SCAN's structures and magnetic orders in each method, but for weak moments and moves worth under 0.05 eV, and any change that r²SCAN found in a larger supercell is added in each. Unless it's noted otherwise, the r²SCAN and rev-vdW-DF2 values are VASP's, shifted by our DFT code's difference from it on single points in r²SCAN. The HSE06 value comes from the same code and supercells as its levels, with no dispersion forces. The rev-vdW-DF2 value comes from single points in VASP on r²SCAN's structures and spins, at each charge within 0.5 eV of the lowest in r²SCAN. HSE06's and rev-vdW-DF2's formation energies haven't been checked against measurements."], "members": [{"member": "Li", "r²SCAN+rVV10": -1.76, "HSE06": -1.7, "rev-vdW-DF2": -1.34}, {"member": "Be", "r²SCAN+rVV10": -0.58, "HSE06": -0.65, "rev-vdW-DF2": -0.28}, {"member": "B", "r²SCAN+rVV10": 1.53, "HSE06": 1.39, "rev-vdW-DF2": 1.62}, {"member": "Na", "r²SCAN+rVV10": -1.77, "HSE06": -1.58, "rev-vdW-DF2": -1.23}, {"member": "Mg", "r²SCAN+rVV10": -1.61, "HSE06": -1.57, "rev-vdW-DF2": -1.21}, {"member": "Al", "note": "The charge in mid-gap is 0 in r²SCAN+rVV10, 0 in HSE06, −1 in rev-vdW-DF2.", "r²SCAN+rVV10": -0.25, "HSE06": -0.24, "rev-vdW-DF2": -0.12}, {"member": "Si", "r²SCAN+rVV10": 0.47, "HSE06": 0.45, "rev-vdW-DF2": 0.5}, {"member": "P", "r²SCAN+rVV10": 1.13, "HSE06": 1.06, "rev-vdW-DF2": 1.08}, {"member": "Ca", "r²SCAN+rVV10": -3.58, "HSE06": -3.36, "rev-vdW-DF2": -3.05}, {"member": "Sc", "note": "HSE06's value rests on elemental Sc, and a hybrid is poorly suited to a metal with partly filled d bands.", "r²SCAN+rVV10": -2.74, "HSE06": -2.78, "rev-vdW-DF2": -2.31}, {"member": "Ti", "note": "The charge in mid-gap is 0 in r²SCAN+rVV10, 0 in HSE06, +1 in rev-vdW-DF2. HSE06's value rests on elemental Ti, and a hybrid is poorly suited to a metal with partly filled d bands.", "r²SCAN+rVV10": -0.95, "HSE06": -1.3, "rev-vdW-DF2": -0.4}, {"member": "V", "note": "HSE06's value rests on elemental V, and a hybrid is poorly suited to a metal with partly filled d bands.", "r²SCAN+rVV10": -0.65, "HSE06": -1.49, "rev-vdW-DF2": 0.38}, {"member": "Ni", "note": "The charge in mid-gap is −1 in r²SCAN+rVV10, −1 in HSE06, −2 in rev-vdW-DF2. HSE06's value rests on elemental Ni, and a hybrid is poorly suited to a magnetic metal.", "r²SCAN+rVV10": 0.67, "HSE06": -0.1, "rev-vdW-DF2": 1.03}, {"member": "Cu", "r²SCAN+rVV10": 0.23, "HSE06": -0.06, "rev-vdW-DF2": 0.52}, {"member": "Zn", "r²SCAN+rVV10": -0.41, "HSE06": -0.56, "rev-vdW-DF2": -0.09}, {"member": "Ga", "r²SCAN+rVV10": -0.15, "HSE06": -0.14, "rev-vdW-DF2": -0.06}, {"member": "As", "r²SCAN+rVV10": 0.84, "HSE06": 0.81, "rev-vdW-DF2": 0.81}, {"member": "Sr", "r²SCAN+rVV10": -3.79, "HSE06": -3.54, "rev-vdW-DF2": -3.21}, {"member": "Y", "note": "HSE06's value rests on elemental Y, and a hybrid is poorly suited to a metal with partly filled d bands.", "r²SCAN+rVV10": -3.74, "HSE06": -3.71, "rev-vdW-DF2": -3.19}, {"member": "Zr", "note": "The charge in mid-gap is +1 in r²SCAN+rVV10, +1 in HSE06, +2 in rev-vdW-DF2. HSE06's value rests on elemental Zr, and a hybrid is poorly suited to a metal with partly filled d bands.", "r²SCAN+rVV10": -1.52, "HSE06": -1.58, "rev-vdW-DF2": -1.2}, {"member": "Nb", "note": "The charge in mid-gap is 0 in r²SCAN+rVV10, 0 in HSE06, +1 in rev-vdW-DF2. HSE06's value rests on elemental Nb, and a hybrid is poorly suited to a metal with partly filled d bands.", "r²SCAN+rVV10": 0.2, "HSE06": 0.03, "rev-vdW-DF2": 0.9}, {"member": "Ru", "note": "HSE06's value rests on elemental Ru, and a hybrid is poorly suited to a metal with partly filled d bands.", "r²SCAN+rVV10": 1.01, "HSE06": 0.45, "rev-vdW-DF2": 1.36}, {"member": "Pd", "note": "The charge in mid-gap is −1 in r²SCAN+rVV10, −1 in HSE06, −2 in rev-vdW-DF2. HSE06's value rests on elemental Pd, and a hybrid is poorly suited to a metal with partly filled d bands.", "r²SCAN+rVV10": 0.58, "HSE06": 0.25, "rev-vdW-DF2": 0.78}, {"member": "Cd", "r²SCAN+rVV10": -0.31, "HSE06": -0.27, "rev-vdW-DF2": 0.1}, {"member": "In", "r²SCAN+rVV10": -0.39, "HSE06": -0.21, "rev-vdW-DF2": -0.11}, {"member": "Sn", "r²SCAN+rVV10": -0.48, "HSE06": -0.39, "rev-vdW-DF2": -0.34}, {"member": "Sb", "r²SCAN+rVV10": 0.41, "HSE06": 0.42, "rev-vdW-DF2": 0.5}, {"member": "Ba", "r²SCAN+rVV10": -3.84, "HSE06": -3.57, "rev-vdW-DF2": -3.26}, {"member": "La", "note": "HSE06's value rests on elemental La, and a hybrid is poorly suited to a metal with partly filled d bands.", "r²SCAN+rVV10": -4.32, "HSE06": -4.23, "rev-vdW-DF2": -3.68}, {"member": "Ce", "r²SCAN+rVV10": -4.02, "rev-vdW-DF2": -3.09}, {"member": "Gd", "note": "The 4f electrons of Gd are held in the core, in the metal too, which may move all these values alike by some tenths of an eV. Its 4f electrons are held in the core.", "r²SCAN+rVV10": -3.81, "HSE06": -3.77, "rev-vdW-DF2": -3.21}, {"member": "Er", "note": "The 4f electrons of Er are held in the core, in the metal too, which may move all these values alike by some tenths of an eV. Its 4f electrons are held in the core.", "r²SCAN+rVV10": -3.53, "HSE06": -3.52, "rev-vdW-DF2": -2.99}, {"member": "Hf", "note": "HSE06's value rests on elemental Hf, and a hybrid is poorly suited to a metal with partly filled d bands.", "r²SCAN+rVV10": -1.02, "HSE06": -1.19, "rev-vdW-DF2": -0.83}, {"member": "Ta", "note": "HSE06's value rests on elemental Ta, and a hybrid is poorly suited to a metal with partly filled d bands.", "HSE06": 0.94}, {"member": "Pt", "note": "HSE06's value rests on elemental Pt, and a hybrid is poorly suited to a metal with partly filled d bands. It was also given starting structures that our other runs suggested, which other members may have lacked.", "r²SCAN+rVV10": 0.83, "HSE06": 0.45, "rev-vdW-DF2": 1.11}, {"member": "Au", "r²SCAN+rVV10": 0.85, "HSE06": 0.68, "rev-vdW-DF2": 1.08}, {"member": "Pb", "r²SCAN+rVV10": -0.74, "HSE06": -0.58, "rev-vdW-DF2": -0.34}, {"member": "Bi", "r²SCAN+rVV10": 0.17, "HSE06": 0.25, "rev-vdW-DF2": 0.34}], "agreement": {"margin": 0.1, "all methods": {"on_each_member's_sign": {"agree": 30, "disagree": 1, "too_close_to_tell": 6}, "on_each_pair's_order": {"agree": 574, "disagree": 34, "too_close_to_tell": 58}}, "HSE06 against r²SCAN+rVV10": {"on_each_member's_sign": {"agree": 33, "disagree": 0, "too_close_to_tell": 3}, "on_each_pair's_order": {"agree": 571, "disagree": 10, "too_close_to_tell": 49}, "mean_difference": -0.0786, "mean_absolute_difference_as_percent_of_the_mean_size": 12.6, "mean_absolute_difference_in_changes_between_members_as_percent_of_their_mean_size": 14.1}, "rev-vdW-DF2 against r²SCAN+rVV10": {"on_each_member's_sign": {"agree": 33, "disagree": 1, "too_close_to_tell": 3}, "on_each_pair's_order": {"agree": 600, "disagree": 15, "too_close_to_tell": 51}, "mean_difference": 0.368, "mean_absolute_difference_as_percent_of_the_mean_size": 25.1, "mean_absolute_difference_in_changes_between_members_as_percent_of_their_mean_size": 14.0}}}, {"quantity": "its charge with the Fermi level in mid-gap", "methods_and_checks": ["Each member is one guest atom in a supercell at one k-point, corrected for the cell's size, and usually by a larger cell in r²SCAN, which in narrow gaps has four. With VASP its structures were searched for in PBEsol and relaxed in r²SCAN, with rVV10 where that is named. The hybrids HSE06 and DD-RSH-CAM, in our DFT code, start mainly from those and from each other's, and r²SCAN's levels are set against HSE06's band edges, so the three aren't independent. Spin–orbit coupling is left out. Where an element has several sites, members may be on different ones. A value that isn't settled is left out, and the members' own records have further doubts. On 104 measured levels r²SCAN was 14% of the gap off on average, which passed our mark. It missed on 3d metals on a site and in Ge. On 105 measured levels HSE06 was 13% of the gap off on average, which passed our mark. It missed on 3d metals on a site, on interstitials and in Ge. On 98 measured levels DD-RSH-CAM was 16% of the gap off on average, which passed our mark. It missed on 3d metals on a site, on interstitials, in Ge, on single acceptors, on interstitial hydrogen and on 3d metals. The tests of the method as it's run here weren't blind: the calculation, and our rules for which values count, were refined after results on those cases had been seen, though nothing was fitted to them. In earlier blind tests against measurement, all three passed our mark on hydrogen and missed it on single donors, and r²SCAN passed it on 3d metals and missed it on single acceptors. In the tallies, a charge of 0 or two equal charges count as too close to tell."], "members": [{"member": "Li", "r²SCAN+rVV10": -1.0, "HSE06": -1.0, "DD-RSH-CAM": -1.0}, {"member": "Be", "r²SCAN+rVV10": 0.0, "HSE06": 0.0, "DD-RSH-CAM": 0.0}, {"member": "B", "r²SCAN+rVV10": 1.0, "HSE06": 1.0, "DD-RSH-CAM": 1.0}, {"member": "Na", "r²SCAN+rVV10": -1.0, "HSE06": -1.0, "DD-RSH-CAM": -1.0}, {"member": "Mg", "r²SCAN+rVV10": 0.0, "HSE06": 0.0, "DD-RSH-CAM": 0.0}, {"member": "Al", "r²SCAN+rVV10": 0.0, "HSE06": 0.0, "DD-RSH-CAM": 0.0}, {"member": "Si", "r²SCAN+rVV10": 0.0, "HSE06": 0.0, "DD-RSH-CAM": 0.0}, {"member": "P", "r²SCAN+rVV10": 1.0, "HSE06": 1.0, "DD-RSH-CAM": 1.0}, {"member": "Ca", "r²SCAN+rVV10": 0.0, "HSE06": 0.0, "DD-RSH-CAM": 0.0}, {"member": "Sc", "r²SCAN+rVV10": 1.0, "HSE06": 1.0, "DD-RSH-CAM": 1.0}, {"member": "Ti", "r²SCAN+rVV10": 0.0, "HSE06": 0.0, "DD-RSH-CAM": 0.0}, {"member": "V", "r²SCAN+rVV10": 0.0, "HSE06": 0.0, "DD-RSH-CAM": 0.0}, {"member": "Ni", "r²SCAN+rVV10": -1.0, "HSE06": -1.0, "DD-RSH-CAM": 0.0}, {"member": "Cu", "r²SCAN+rVV10": -1.0, "HSE06": -1.0, "DD-RSH-CAM": -1.0}, {"member": "Zn", "r²SCAN+rVV10": 0.0, "HSE06": 0.0, "DD-RSH-CAM": 0.0}, {"member": "Ga", "r²SCAN+rVV10": -1.0, "HSE06": -1.0, "DD-RSH-CAM": -1.0}, {"member": "As", "r²SCAN+rVV10": 1.0, "HSE06": 1.0, "DD-RSH-CAM": 1.0}, {"member": "Sr", "r²SCAN+rVV10": 0.0, "HSE06": 0.0, "DD-RSH-CAM": 0.0}, {"member": "Y", "r²SCAN+rVV10": 1.0, "HSE06": 1.0, "DD-RSH-CAM": 1.0}, {"member": "Zr", "r²SCAN+rVV10": 1.0, "HSE06": 1.0, "DD-RSH-CAM": 1.0}, {"member": "Nb", "r²SCAN+rVV10": 0.0, "HSE06": 0.0, "DD-RSH-CAM": 0.0}, {"member": "Ru", "r²SCAN+rVV10": 0.0, "HSE06": 0.0, "DD-RSH-CAM": 0.0}, {"member": "Pd", "r²SCAN+rVV10": -1.0, "HSE06": -1.0, "DD-RSH-CAM": -1.0}, {"member": "Cd", "r²SCAN+rVV10": 0.0, "HSE06": 0.0, "DD-RSH-CAM": 0.0}, {"member": "In", "r²SCAN+rVV10": -1.0, "HSE06": -1.0, "DD-RSH-CAM": -1.0}, {"member": "Sn", "r²SCAN+rVV10": 0.0, "HSE06": 0.0, "DD-RSH-CAM": 0.0}, {"member": "Sb", "r²SCAN+rVV10": 1.0, "HSE06": 1.0, "DD-RSH-CAM": 1.0}, {"member": "Ba", "r²SCAN+rVV10": 0.0, "HSE06": 0.0, "DD-RSH-CAM": 0.0}, {"member": "La", "r²SCAN+rVV10": 1.0, "HSE06": 1.0, "DD-RSH-CAM": 1.0}, {"member": "Ce", "r²SCAN+rVV10": 1.0}, {"member": "Gd", "note": "Its 4f electrons are held in the core.", "r²SCAN+rVV10": 1.0, "HSE06": 1.0, "DD-RSH-CAM": 1.0}, {"member": "Er", "note": "Its 4f electrons are held in the core.", "r²SCAN+rVV10": 1.0, "HSE06": 1.0, "DD-RSH-CAM": 1.0}, {"member": "Hf", "r²SCAN+rVV10": 2.0, "HSE06": 2.0, "DD-RSH-CAM": 2.0}, {"member": "Ta", "HSE06": 0.0, "DD-RSH-CAM": 0.0}, {"member": "Pt", "note": "It was also given starting structures that our other runs suggested, which other members may have lacked.", "r²SCAN+rVV10": 0.0, "HSE06": 0.0, "DD-RSH-CAM": 0.0}, {"member": "Au", "r²SCAN+rVV10": -1.0, "HSE06": -1.0, "DD-RSH-CAM": -1.0}, {"member": "Pb", "r²SCAN+rVV10": 0.0, "HSE06": 0.0, "DD-RSH-CAM": 0.0}, {"member": "Bi", "r²SCAN+rVV10": 1.0, "HSE06": 1.0, "DD-RSH-CAM": 1.0}], "agreement": {"all methods": {"on_each_member's_sign": {"agree": 19, "disagree": 0, "too_close_to_tell": 18}, "on_each_pair's_order": {"agree": 430, "disagree": 0, "too_close_to_tell": 236}}, "HSE06 against r²SCAN+rVV10": {"on_each_member's_sign": {"agree": 20, "disagree": 0, "too_close_to_tell": 16}, "on_each_pair's_order": {"agree": 427, "disagree": 0, "too_close_to_tell": 203}, "mean_difference": 0.0, "mean_absolute_difference_as_percent_of_the_mean_size": 0.0, "mean_absolute_difference_in_changes_between_members_as_percent_of_their_mean_size": 0.0}, "DD-RSH-CAM against r²SCAN+rVV10": {"on_each_member's_sign": {"agree": 19, "disagree": 0, "too_close_to_tell": 17}, "on_each_pair's_order": {"agree": 411, "disagree": 0, "too_close_to_tell": 219}, "mean_difference": 0.0278, "mean_absolute_difference_as_percent_of_the_mean_size": 4.8, "mean_absolute_difference_in_changes_between_members_as_percent_of_their_mean_size": 6.4}}}, {"quantity": "the distance from the guest to its nearest atom at that charge, in Å", "methods_and_checks": ["It is VASP's, in the first supercell, after a search in PBEsol, and wasn't checked against measurement. Each functional relaxes from the last one's structure, and stops once it's predicted to gain under 8 meV more (16 in r²SCAN, after its first step), so distances may be a few hundredths of an Å off its own minimum, or still the last one's."], "members": [{"member": "Li", "r²SCAN+rVV10": 2.51}, {"member": "Be", "r²SCAN+rVV10": 2.12}, {"member": "B", "r²SCAN+rVV10": 1.95}, {"member": "Na", "r²SCAN+rVV10": 2.85}, {"member": "Mg", "r²SCAN+rVV10": 2.57}, {"member": "Al", "r²SCAN+rVV10": 2.44}, {"member": "Si", "r²SCAN+rVV10": 2.42}, {"member": "P", "r²SCAN+rVV10": 2.31}, {"member": "Ca", "r²SCAN+rVV10": 2.89}, {"member": "Sc", "r²SCAN+rVV10": 2.69}, {"member": "Ti", "r²SCAN+rVV10": 2.62}, {"member": "V", "r²SCAN+rVV10": 2.59}, {"member": "Ni", "r²SCAN+rVV10": 2.28}, {"member": "Cu", "r²SCAN+rVV10": 2.3}, {"member": "Zn", "r²SCAN+rVV10": 2.35}, {"member": "Ga", "r²SCAN+rVV10": 2.68}, {"member": "As", "r²SCAN+rVV10": 2.42}, {"member": "Sr", "r²SCAN+rVV10": 3.02}, {"member": "Y", "r²SCAN+rVV10": 2.87}, {"member": "Zr", "r²SCAN+rVV10": 2.72}, {"member": "Nb", "r²SCAN+rVV10": 2.64}, {"member": "Ru", "r²SCAN+rVV10": 2.51}, {"member": "Pd", "r²SCAN+rVV10": 2.45}, {"member": "Cd", "r²SCAN+rVV10": 2.69}, {"member": "In", "r²SCAN+rVV10": 2.83}, {"member": "Sn", "r²SCAN+rVV10": 2.72}, {"member": "Sb", "r²SCAN+rVV10": 2.63}, {"member": "Ba", "r²SCAN+rVV10": 3.12}, {"member": "La", "r²SCAN+rVV10": 2.99}, {"member": "Ce", "r²SCAN+rVV10": 2.96}, {"member": "Gd", "note": "Its 4f electrons are held in the core.", "r²SCAN+rVV10": 2.89}, {"member": "Er", "note": "Its 4f electrons are held in the core.", "r²SCAN+rVV10": 2.84}, {"member": "Hf", "r²SCAN+rVV10": 2.71}, {"member": "Pt", "note": "It was also given starting structures that our other runs suggested, which other members may have lacked.", "r²SCAN+rVV10": 2.43}, {"member": "Au", "r²SCAN+rVV10": 2.45}, {"member": "Pb", "r²SCAN+rVV10": 2.84}, {"member": "Bi", "r²SCAN+rVV10": 2.73}]}]}